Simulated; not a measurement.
{"formula": "Th2Fe17H3", "space_group": "R-3m", "property": "magnetic moments under pressure", "method": {"name": "r²SCAN, from cells of slightly less and more volume with the shape and atoms relaxed, at 0 K", "program": "dft", "known_error": "In our tests of r²SCAN on three strongly magnetic metals, the net moment's fall with pressure was within 12% of the measured one in two of them, but three times too small in YFe₂, and in 29 crystals whose d ln m/d ln V was 1 or more, another meta-GGA found no magnetic order in half, and typically differed by a factor of two in the rest."}, "notes": ["The values leave out spin–orbit coupling.", "The remaining notes are on the crystal's structure and ground state.", "r²SCAN can give a metal moments that are too large, or that the real one lacks, and can choose the wrong order.", "r²SCAN puts the magnetic metals Cr, Fe and Co too low in energy beside many of their compounds, so this crystal's energy above the hull may be too high."], "structure": {"cell": {"a": 8.692, "c": 12.502}, "sites": [["Th", "6c", 0, 0, 0.3417], ["Fe", "6c", 0, 0, 0.0959], ["Fe", "9d", 0.5, 0, 0.5], ["Fe", "18f", 0.2811, 0, 0], ["Fe", "18h", 0.165, 0.835, 0.1744], ["H", "9e", 0.5, 0, 0]], "relaxed_in": "r²SCAN", "starting_structure": "a calculated one from the Materials Project"}, "values": {"log_moment_slope_with_log_volume": 0.63, "hydrostatic_bulk_modulus_GPa": 146}, "ground_state": {"method": "r²SCAN", "program": "dft", "energy_above_hull_meV_per_atom": 77, "magnetic_order": "ferromagnetic"}, "notes_on_the_results": {"notes": ["With 2% less and more volume (steps of 0.02 in ln V), and the shape and atoms relaxed, in the same magnetic order, the pressure changes by +2.99 and −2.84 GPa, which is a bulk modulus of 146 GPa. Each 1% of volume changes a by 0.32% and c by 0.37%.", "The integral of the spin density's size, which is 2.36 μB per atom, changes by −1.31% when squeezed and by +1.21% when stretched, so d ln m/d ln V is 0.63. The net moment changes by −0.388 and +0.282 μB per formula unit."]}, "run_times": {"this_property": ["r²SCAN relaxation in a fixed cell, 7 runs (22 atoms, 400 k-points, spin-polarised): from 25 s (1 step) to 2.1 min (4 steps) on 16 vCPUs, summing to 7.6 min."]}}